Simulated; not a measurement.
{"formula": "Cu3Sn", "space_group": "Pm-3m", "property": "surface energy and work function", "of": {"face": "(1 0 0)", "terminations": ["CuSn, with 2 Cu at 1.91 Å beneath it as cut", "2 Cu, with CuSn at 1.91 Å beneath it as cut"]}, "method": {"name": "r²SCAN on a slab", "program": "dft", "known_error": "In our r²SCAN tests, work functions were 0.2 eV too low on average and up to 0.7 (37 faces of 16 crystals), and five elements' mean surface energies within 21% of measurement; compounds' are untested."}, "notes": ["The surface stress is rough: in our test on one face of a metal, it went from 0.8 to 1.9 N/m with the mesh and the thickness.", "The cut breaks 27.3 Cu–Cu (2.71 Å) and 27.3 Cu–Sn (2.71 Å) bonds per nm², for the two new faces together.", "The slab's two sides differ, so its energy and stress are their means, and any pair of numbers is in the order of the terminations.", "The slab is bare and stoichiometric. A learned potential (PET-OMat) chose its cut and starting positions, from which r²SCAN relaxed it, with its middle held. A reconstruction may have been missed, and no other thickness was tried.", "The values leave out spin–orbit coupling.", "The remaining notes are on the crystal's structure and ground state.", "r²SCAN puts grey tin, the reference for Sn, about 0.1 eV per atom too far below white tin, the metal (against the real difference in Mehl et al., arXiv:2010.07168). So a metal's formation energy can be about 0.1 eV too high for each Sn atom, as our fit to measured intermetallics also finds, with a wide scatter. That changes its energy above the hull only where elemental Sn is a competing phase."], "caution": "Some of these results are doubtful; see the notes after them.", "structure": {"cell": {"a": 3.829}, "sites": [["Cu", "3c", 0, 0.5, 0.5], ["Sn", "1a", 0, 0, 0]], "relaxed_in": "r²SCAN", "starting_structure": "a calculated one from the Alexandria database", "slab": {"atoms": 16, "thickness_A": 15.3, "surface_cell": {"a": 3.83, "b": 3.83, "gamma": 90.0}}}, "values": {"mean_surface_energy_J_per_m2": 1.16, "work_function_eV": [4.62, 4.39], "mean_tensile_surface_stress_averaged_over_directions_N_per_m": 1.1, "outer_atoms_move_out_from_slab_middle_A": [{"Cu": -0.34, "Sn": 0.19}, {"Cu": -0.14}]}, "ground_state": {"method": "r²SCAN", "program": "dft", "energy_above_hull_meV_per_atom": 74, "magnetic_order": "none"}, "notes_on_the_results": {"notes": ["Another cut of this face, which the learned potential puts about as low or lower, wasn't calculated to the end or failed a check.", "The remaining notes are on the crystal's structure and ground state.", "Another structure of this formula, one from the Materials Project in space group P6_3/mmc, lies 47 meV per atom below the crystal."]}, "run_times": {"this_property": ["The learned potential PET-OMat, first guess at the structure, which DFT may not use (4 atoms): 9 s on 4 vCPUs (AMD EPYC).", "The learned potential PET-OMat, screening and relaxations of candidate slabs, 3 runs (at most 112 atoms): from 47 s (1 face) to 4.3 min (8 faces) on 16 vCPUs (AMD EPYC), summing to 6.2 min.", "r²SCAN relaxation in a fixed cell, 5 runs (cell with vacuum, 4 steps): from 11 s (16 atoms, 100 k-points) to 51 s (48 atoms, 35 k-points) on 16 vCPUs, summing to 2.8 min.", "r²SCAN single point, 4 runs (cell with vacuum): from 33 s (28 atoms, 100 k-points) to 2.1 min (32 atoms, 120 k-points) on 16 vCPUs, summing to 5.3 min.", "r²SCAN single point, 5 runs: from 7 s (4 atoms, 3,000 k-points) to 1.7 min (16 atoms, 225 k-points, cell with vacuum) on 4 vCPUs, summing to 3.9 min.", "Together these used 4.1 vCPU-hours.", "These runs were for 5 cuts of its faces together."]}}